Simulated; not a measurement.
{"formula": "CsYInSe3", "space_group": "P2_1/m", "property": "orbital make-up of the electronic states", "method": {"name": "r²SCAN+rVV10, with Löwdin's projections of the states", "program": "our DFT code", "known_error": "In our tests on 61 crystals, our DFT code and VASP agreed within 0.05 eV on a centre and 1 point on a share nine times in ten, but another choice of orbitals often changes a share by 10 to 60% of itself, and typically moves a centre by 0.1 eV, or by 0.3 for an early metal's d and 0.7 for a metal's p."}, "notes": ["Our DFT code projects the states on free atoms' orbitals, made orthogonal by Löwdin's method, and our own script averages over energy, so counts and shares are approximate.", "A shell's centre is the mean energy of the middle 80% of its filled states, over all its element's atoms, and its marks are the means around their 10% and 90% points. Its count includes its share of the bonds, so a formally empty shell has one too.", "Energies are from the Fermi level, and states are counted down to −17 eV. A shell may have gaps between its marks, so its centre is a mean and needn't be a level. Weight in a distant band can pull a mark far out, and the centre too.", "Densities of states are of both spins, and are converged to about 5%, except beside narrow peaks and in dips. Those at the Fermi level are averaged over about 0.1 eV, so beside a steep edge they take in its tail.", "The empty d shell of Cs isn't projected on, though those of Ca, Sr and Ba are. So the other atoms' figures take in part of that weight, and can read up to about a fifth higher than they would beside one of those three.", "The rest of the states lies in shells that aren't named, such as most elements' outer s, or in no orbital, as between the atoms. Most metals' empty p shells aren't projected on, so their neighbours' counts and shares take in part of that weight.", "The d shell of Y is wide enough to take in part of the neighbours' states, so its weight in the filled states and at the Fermi level can be too high.", "These states are calculated without spin–orbit coupling, which would split Cs 5p, In 5p and Se 4p."], "caution": "The crystal's structure or ground state is in some doubt; see the notes after the results.", "values": {"filled_shells": {"Cs 5p": {"electrons_per_atom": 6.0, "centre_eV": -8.42, "lower_mark_eV": -8.8, "upper_mark_eV": -8.2}, "Y 4d": {"electrons_per_atom": 1.8, "centre_eV": null, "lower_mark_eV": null, "upper_mark_eV": -1.3}, "In 5s": {"electrons_per_atom": 1.1, "centre_eV": -5.21, "lower_mark_eV": -9.7, "upper_mark_eV": -1.4}, "In 5p": {"electrons_per_atom": 1.7, "centre_eV": null, "lower_mark_eV": null, "upper_mark_eV": -0.8}, "Se 4p": {"electrons_per_atom": 4.7, "centre_eV": -1.96, "lower_mark_eV": -3.6, "upper_mark_eV": -0.8}}, "states_at_the_fermi_level_per_eV_per_atom": 0.18, "mean_states_per_eV_per_atom_in_ranges_from_the_fermi_level": {"−1.5 to 0 eV": 0.54, "−0.3 to 0 eV": 0.46, "0 to 0.3 eV": 0.11, "0 to 1.5 eV": 0.063}, "shares_at_the_fermi_level_percent": {"Se 4p": 56, "In 5p": 21, "In 5s": 17, "Y 4d": 3, "the rest": 4}, "states_at_the_fermi_level_per_eV_per_atom_of_its_element": {"Y 4d": 0.031, "In 5s": 0.19, "In 5p": 0.23, "Se 4p": 0.21}}, "structure": {"cell": {"a": 9.152, "b": 4.06, "c": 11.385, "beta": 109.39}, "sites": [["Cs", "2e", 0.2347, 0.25, 0.277], ["Y", "2e", 0.6429, 0.25, 0.1452], ["In", "2e", 0.1291, 0.25, 0.579], ["Se", "2e", 0.1194, 0.25, 0.8061], ["Se", "2e", 0.5816, 0.25, 0.887], ["Se", "2e", 0.6723, 0.25, 0.4136]], "relaxed_in": "r²SCAN+rVV10", "starting_structure": "a calculated one from the Alexandria database"}, "ground_state": {"method": "r²SCAN+rVV10", "program": "our DFT code", "energy_above_hull_meV_per_atom": 73, "magnetic_order": "none"}, "notes_on_the_results": {"notes": ["Part of Y 4d lies far down, among the s bands, which pull its lower mark down to −11.1 eV, and can pull its centre too, which comes out at −2.98 eV, so neither is given as a value.", "Part of In 5p lies far down, among the s bands, which pull its lower mark down to −12.3 eV, and can pull its centre too, which comes out at −4.22 eV, so neither is given as a value.", "Within 1.5 eV of the Fermi level the density of states, per eV and atom and averaged over about 0.1 eV, is highest (0.94) at the lower end of that range. Within 1.5 eV of the Fermi level it is lowest (0.044) at +1.45 eV.", "The remaining notes are on the crystal's structure and ground state.", "The ground state's bands, in r²SCAN+rVV10, touch or overlap only slightly, and that functional can close a real gap."]}, "run_times": {"this_property": ["Our DFT code, r²SCAN+rVV10 single point with density of states (12 atoms, 144 k-points, 768-point k-mesh for the density of states): 31 s on 16 vCPUs (AMD EPYC)."]}}